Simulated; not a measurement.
{"series": "Re on Ti's site in different crystals", "what_changes": "the host, in order of its band gap", "about": "These values are gathered from the members' own records, and the series may have further members that aren't given here. A pair of members is compared in the methods that have both. The methods disagree on it if two put it in opposite orders, each by more than any stated margin, and it's otherwise too close to tell if one is within that margin. Signs are counted likewise. A percentage is null where the mean size is within the margin. Agreement between methods doesn't show that they're right.", "quantities": [{"quantity": "the donor level, at which it stops being positive, in eV below the conduction-band bottom", "methods_and_checks": ["Each member is one guest atom in a supercell at one k-point, corrected for the cell's size, and usually by a larger cell in r²SCAN, which in narrow gaps has four. With VASP its structures were searched for in PBEsol and relaxed in r²SCAN, with rVV10 where that is named. The hybrids HSE06 and DD-RSH-CAM, in our DFT code, start mainly from those and from each other's, and r²SCAN's levels are set against HSE06's band edges, so the three aren't independent. Spin–orbit coupling is left out. Where an element has several sites, members may be on different ones. A value that isn't settled is left out, and the members' own records have further doubts. On 104 measured levels r²SCAN was 14% of the gap off on average, which passed our mark. It missed on 3d metals on a site and in Ge. On 105 measured levels HSE06 was 13% of the gap off on average, which passed our mark. It missed on 3d metals on a site, on interstitials and in Ge. On 98 measured levels DD-RSH-CAM was 16% of the gap off on average, which passed our mark. It missed on 3d metals on a site, on interstitials, in Ge, on single acceptors, on interstitial hydrogen and on 3d metals. The tests of the method as it's run here weren't blind: the calculation, and our rules for which values count, were refined after results on those cases had been seen, though nothing was fitted to them. In earlier blind tests against measurement, all three passed our mark on hydrogen and missed it on single donors, and r²SCAN passed it on 3d metals and missed it on single acceptors. A level in the gap is never negative, so the tally of signs says nothing here."], "members": [{"member": "PbTiO3 (P4mm)", "r²SCAN": 1.23, "HSE06": 1.18, "DD-RSH-CAM": 1.86}, {"member": "TiO2 (P4_2/mnm)", "note": "It has no larger supercell.", "r²SCAN": 1.14, "HSE06": 1.04, "DD-RSH-CAM": 1.63}, {"member": "SrTiO3 (Pm-3m)", "note": "It isn't settled in DD-RSH-CAM. The host is probably unstable at 0 K.", "r²SCAN": 0.94, "HSE06": 0.87}, {"member": "TiO2 (I4_1/amd)", "r²SCAN": 0.7, "HSE06": 0.57, "DD-RSH-CAM": 1.27}, {"member": "Pb2ZrTiO6 (R3m)", "r²SCAN": 1.7, "HSE06": 1.77, "DD-RSH-CAM": 2.26}], "agreement": {"margin": 0.05, "all methods": {"on_each_member's_sign": {"agree": 5, "disagree": 0}, "on_each_pair's_order": {"agree": 10, "disagree": 0}}, "HSE06 against r²SCAN": {"on_each_member's_sign": {"agree": 5, "disagree": 0}, "on_each_pair's_order": {"agree": 10, "disagree": 0}, "mean_difference": -0.056, "mean_absolute_difference_as_percent_of_the_mean_size": 7.4, "mean_absolute_difference_in_changes_between_members_as_percent_of_their_mean_size": 19.7}, "DD-RSH-CAM against r²SCAN": {"on_each_member's_sign": {"agree": 4, "disagree": 0}, "on_each_pair's_order": {"agree": 6, "disagree": 0}, "mean_difference": 0.562, "mean_absolute_difference_as_percent_of_the_mean_size": 47.2, "mean_absolute_difference_in_changes_between_members_as_percent_of_their_mean_size": 13.9}}}, {"quantity": "the acceptor level, at which it turns negative, in eV above the valence-band top", "methods_and_checks": ["Each member is one guest atom in a supercell at one k-point, corrected for the cell's size, and usually by a larger cell in r²SCAN, which in narrow gaps has four. With VASP its structures were searched for in PBEsol and relaxed in r²SCAN, with rVV10 where that is named. The hybrids HSE06 and DD-RSH-CAM, in our DFT code, start mainly from those and from each other's, and r²SCAN's levels are set against HSE06's band edges, so the three aren't independent. Spin–orbit coupling is left out. Where an element has several sites, members may be on different ones. A value that isn't settled is left out, and the members' own records have further doubts. On 104 measured levels r²SCAN was 14% of the gap off on average, which passed our mark. It missed on 3d metals on a site and in Ge. On 105 measured levels HSE06 was 13% of the gap off on average, which passed our mark. It missed on 3d metals on a site, on interstitials and in Ge. On 98 measured levels DD-RSH-CAM was 16% of the gap off on average, which passed our mark. It missed on 3d metals on a site, on interstitials, in Ge, on single acceptors, on interstitial hydrogen and on 3d metals. The tests of the method as it's run here weren't blind: the calculation, and our rules for which values count, were refined after results on those cases had been seen, though nothing was fitted to them. In earlier blind tests against measurement, all three passed our mark on hydrogen and missed it on single donors, and r²SCAN passed it on 3d metals and missed it on single acceptors. A level in the gap is never negative, so the tally of signs says nothing here."], "members": [{"member": "PbTiO3 (P4mm)", "note": "None was found in each method."}, {"member": "TiO2 (P4_2/mnm)", "note": "It isn't settled in HSE06 and DD-RSH-CAM. It has no larger supercell.", "r²SCAN": 2.9}, {"member": "SrTiO3 (Pm-3m)", "note": "It is (0/−3) in r²SCAN. It isn't settled in HSE06 and DD-RSH-CAM. The host is probably unstable at 0 K.", "r²SCAN": 3.18}, {"member": "TiO2 (I4_1/amd)", "note": "None was found in r²SCAN and HSE06.", "DD-RSH-CAM": 4.37}]}, {"quantity": "formation energy from the elements at 0 K, with the Fermi level in mid-gap, in eV", "methods_and_checks": ["The guest comes from its element at 0 K, and any atom that it replaces returns to its own, so no compound limits their chemical potentials. The Fermi level is in the middle of HSE06's gap, and each method has its own lowest charge there. The elements have r²SCAN's structures and magnetic orders in each method, but for weak moments and moves worth under 0.05 eV, and any change that r²SCAN found in a larger supercell is added in each. Unless it's noted otherwise, the r²SCAN and rev-vdW-DF2 values are VASP's, shifted by our DFT code's difference from it on single points in r²SCAN. The HSE06 value comes from the same code and supercells as its levels, with no dispersion forces. The rev-vdW-DF2 value comes from single points in VASP on r²SCAN's structures and spins, at each charge within 0.5 eV of the lowest in r²SCAN. HSE06's and rev-vdW-DF2's formation energies haven't been checked against measurements."], "members": [{"member": "PbTiO3 (P4mm)", "note": "HSE06's value rests on elemental Re and Ti, and a hybrid is poorly suited to a metal with partly filled d bands. The shift of VASP's values is 0.40 eV downwards.", "r²SCAN": 5.72, "HSE06": 5.86, "rev-vdW-DF2": 5.66}, {"member": "TiO2 (P4_2/mnm)", "note": "The shift of VASP's values is 0.68 eV downwards. It has no larger supercell.", "r²SCAN": 3.73, "rev-vdW-DF2": 3.49}, {"member": "SrTiO3 (Pm-3m)", "note": "The shift of VASP's values is 0.66 eV downwards. The host is probably unstable at 0 K.", "r²SCAN": 3.33, "rev-vdW-DF2": 3.21}, {"member": "TiO2 (I4_1/amd)", "note": "HSE06's value rests on elemental Re and Ti, and a hybrid is poorly suited to a metal with partly filled d bands. The shift of VASP's values is 0.67 eV downwards.", "r²SCAN": 3.3, "HSE06": 3.38, "rev-vdW-DF2": 3.08}, {"member": "Pb2ZrTiO6 (R3m)", "note": "The shift of VASP's values is 0.42 eV downwards.", "r²SCAN": 5.15, "rev-vdW-DF2": 5.07}], "agreement": {"margin": 0.1, "all methods": {"on_each_member's_sign": {"agree": 5, "disagree": 0}, "on_each_pair's_order": {"agree": 9, "disagree": 0, "too_close_to_tell": 1}}, "rev-vdW-DF2 against r²SCAN": {"on_each_member's_sign": {"agree": 5, "disagree": 0}, "on_each_pair's_order": {"agree": 9, "disagree": 0, "too_close_to_tell": 1}, "mean_difference": -0.144, "mean_absolute_difference_as_percent_of_the_mean_size": 3.4, "mean_absolute_difference_in_changes_between_members_as_percent_of_their_mean_size": 7.5}, "HSE06 against r²SCAN": {"on_each_member's_sign": {"agree": 2, "disagree": 0}, "on_each_pair's_order": {"agree": 1, "disagree": 0}, "mean_difference": 0.11, "mean_absolute_difference_as_percent_of_the_mean_size": 2.4, "mean_absolute_difference_in_changes_between_members_as_percent_of_their_mean_size": 2.5}}}]}